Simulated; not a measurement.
{"formula": "In2HfI4Cl2", "space_group": "C2/m", "property": "relaxed structure and formation energy", "method": {"name": "r²SCAN+rVV10", "program": "our DFT code", "known_error": "On layered crystals in our tests, it missed measured formation enthalpies by 0.08 eV per atom and volumes by 1.9% on average. Its competing phases and elements may have used any of our builds. Put on one zero, their energies agreed within 0.13 meV per atom in nine of ten, but about one magnetic run in fifty ended in another state."}, "notes": ["The values with spin–orbit coupling rest on a further run, with no atom moved. All the others leave it out. In our tests on six compounds, our DFT code and VASP differed by 0.01 eV per atom on average in the coupling's effect on the formation energy.", "The hull is built from a list of measured and predicted phases of these elements, in the same method. Most of those were relaxed by a learned potential and then loosely by DFT, which in a few left the potential's cell as it was.", "In our tests the cohesive energies of 22 transition metals missed by 0.4 eV per atom on average, and a compound carries its elements' errors in proportion.", "The formation energy is relative to fcc In, hcp Hf, solid I₂ and Cl₂ molecules.", "Our list of phases has no other structure of this formula, so none was compared.", "The gap of a halide in r²SCAN+rVV10 is typically 25 to 35% too narrow, by our tests."], "caution": "Some of these results are doubtful; see the notes after them.", "structure": {"cell": {"a": 12.49, "b": 8.017, "c": 6.284, "beta": 96.54}, "sites": [["In", "4i", 0.3305, 0, 0.771], ["Hf", "2a", 0, 0, 0], ["I", "8j", 0.108, 0.2532, 0.7845], ["Cl", "4i", 0.145, 0, 0.2849]], "relaxed_in": "r²SCAN+rVV10", "before_relaxation": {"source": "a calculated one from the Alexandria database", "space_group": "C2/m", "cell": {"a": 13.195, "b": 8.211, "c": 7.331, "beta": 109.88}, "sites": [["In", "4i", 0.2888, 0, 0.7968], ["Hf", "2a", 0, 0, 0], ["I", "8j", 0.0839, 0.2474, 0.8113], ["Cl", "4i", 0.1669, 0, 0.2725]]}}, "values": {"formation_energy_eV_per_atom": -1.102, "energy_above_hull_meV_per_atom": 28, "cohesive_energy_eV_per_atom": 3.37, "band_gap_eV": 2.12, "gap_is_direct": false, "least_direct_gap_eV": 2.56, "density_g_per_cm3": 5.24, "volume_Å3_per_atom": 34.73, "magnetic_order": "none", "formation_energy_with_spin_orbit_eV_per_atom": -1.089, "band_gap_with_spin_orbit_eV": 2.05, "least_direct_gap_with_spin_orbit_eV": 2.4, "dimensions_of_bonding": 2, "is_polar": false, "nearest_neighbours_Å": {"Hf–Cl": 2.4, "Hf–I": 2.86, "In–I": 3.44}, "neighbours": {"In": "6 I (2 at 3.44, 2 at 3.45 and 2 at 3.98 Å) [2 more I at 4.16 Å]", "Hf": "2 Cl at 2.40 Å (180° apart) and 4 I at 2.86 Å [HfCl₂I₄ octahedron]", "I": "1 Hf at 2.86 Å and 3 In (1 at 3.44, 1 at 3.45 and 1 at 3.98 Å)", "Cl": "1 Hf at 2.40 Å"}, "shortest_distances_of_other_pairs_Å": {"In–Cl": 3.62}, "lowest_mixture_of_other_formulas": [{"formula": "In2HfI6", "space_group": "P2_1/c", "share_of_atoms": 0.5, "formation_energy_eV_per_atom": -0.823, "structure_is_from": "OQMD"}, {"formula": "HfCl4", "space_group": "P2/c", "share_of_atoms": 0.278, "formation_energy_eV_per_atom": -2.168, "structure_is_from": "the Materials Project"}, {"formula": "InI", "space_group": "Cmcm", "share_of_atoms": 0.222, "formation_energy_eV_per_atom": -0.522, "structure_is_from": "the Materials Project"}], "energy_above_that_mixture_meV_per_atom": 28}, "notes_on_the_results": {"notes": ["DFT reaches this structure both by itself and after a learned potential has taken the relaxation's first steps. No distortion of lower symmetry was looked for, except any that an order of spins or orbitals brings, so the crystal may be unstable against one.", "The crystal's relaxation moved far from the starting structure.", "Through its 6 I, In shares a face with 1 In, edges with 2 In and 3 Hf, and corners with 4 In (In–I–In 173°). Through its 4 I and 2 Cl, Hf shares edges with 6 In.", "The strongest bonds, judged by their lengths, form layers, and the shortest contact between those is In–Cl at 3.62 Å.", "No moments survive from a start with parallel spins.", "The band gap is indirect, from a point near k = (0.21, 0.55, −0.42) to Γ. The least direct gap lies at a point near k = (0.16, 0.01, −0.29). Here k is in the reciprocal axes of the conventional cell."]}, "run_times": {"relaxation_and_ground_state": ["The learned potential PET-MAD, first guess at the structure, which DFT may not use (9 atoms): 10 s on 4 vCPUs (Intel Xeon).", "Our DFT code, r²SCAN+rVV10 single point, 3 runs (9 atoms): from 12 s (24 k-points) to 24 s (30 k-points, spin-polarised) on 4 vCPUs (Intel Xeon), summing to 58 s.", "Our DFT code, r²SCAN+rVV10 relaxation, 2 runs (9 atoms): 14 s (30 k-points, 8 steps) and 15 s (126 k-points, 2 steps) on 16 vCPUs (Intel Xeon).", "Our DFT code, r²SCAN+rVV10 relaxation, 3 runs (9 atoms, 24 k-points): from 13 s (5 steps) to 27 s (7 steps) on 4 vCPUs (Intel Xeon), summing to 54 s.", "Our DFT code, r²SCAN+rVV10 single point with band energies (9 atoms, 30 k-points, bands at 78 k-points): 8 s on 16 vCPUs (Intel Xeon).", "Our DFT code, r²SCAN+rVV10 single point with band energies, 3 runs (9 atoms, 30 k-points): from 19 s (bands at 15 k-points) to 25 s (bands at 43 k-points) on 4 vCPUs (Intel Xeon), summing to 67 s.", "Our DFT code, r²SCAN+rVV10+SOC single point with band energies (9 atoms, 24 k-points, bands at 13 k-points): 15 s on 16 vCPUs (Intel Xeon).", "Together these used 26 vCPU-minutes."]}}